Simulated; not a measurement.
{"formula": "CdBeS2", "space_group": "I-42d", "property": "point defect", "of": {"defect": "V on Cd's site"}, "method": {"name": "r²SCAN supercell at one k-point, searched from several starting structures in PBEsol, corrected for its size, and set against HSE06's band edges", "program": "VASP 6.6.1, with our DFT code for the band edges and the permittivity, and pydefect 0.10.1 for the correction", "known_error": "Twenty-nine levels of Ti to Cu, nearly all in tetrahedral semiconductors, were 0.2 eV from measured ones on average, but both in gaps of over 3.5 eV were 0.8 too high; formation energies were 0.5 eV off for Schottky and Frenkel pairs, nearly all in halides, and a like calculation of neutral oxygen vacancies was 0.8 eV off."}, "notes": ["Charges from +3 to −3 were calculated, in a supercell of 48 atoms whose images lie 10.0 Å apart. There, at one mean-value k-point, away from Γ, VASP relaxed 41 defect structures with PBEsol, and then, with r²SCAN, the best at each charge that the defect held. A relaxation stops, often at its first step in the second functional, once it is predicted to gain under 4 meV more in the first or 8 meV in the second, and that gain is counted. One that runs out of steps may have up to 50 meV left. The size correction (after Kumagai and Oba) uses a static permittivity of 8.9 to 9.0 by axis.", "The remaining notes are on the crystal's structure and ground state.", "The gap in r²SCAN is typically 20 to 30% too narrow, by our tests."], "caution": "Some of these results are doubtful; see the notes after them.", "structure": {"cell": {"a": 5.47, "c": 10.183}, "sites": [["Cd", "4a", 0, 0, 0], ["Be", "4b", 0, 0, 0.5], ["S", "8d", 0.3137, 0.25, 0.125]], "relaxed_in": "r²SCAN", "starting_structure": "a calculated one from the Alexandria database"}, "values": {"host_band_gap_eV": 3.52, "stable_charges": [2, 1, 0, -1], "transition_levels": [{"charges": "+2/+1", "above_valence_band_eV": 0.1, "below_conduction_band_eV": 3.43}, {"charges": "+1/0", "above_valence_band_eV": 1.77, "below_conduction_band_eV": 1.75}, {"charges": "0/-1", "above_valence_band_eV": 3.46, "below_conduction_band_eV": 0.06}], "formation_energy_with_fermi_level_at_valence_band_top_eV": {"+3": -0.44, "+2": -0.7, "+1": -0.61, "0": 1.17, "-1": 4.63, "-2": 8.8}, "formation_energy_with_fermi_level_in_mid_gap_eV": 1.16, "growth_for_these_energies": {"favours_the_defect": "most", "chemical_potentials_from_elements_at_0_K_eV": {"V": -1.02, "Cd": 0.0}, "in_equilibrium_with": ["the phases into which the crystal would decompose, in its place", "solid CdS from the Materials Project", "solid VS from the Materials Project"]}, "unpaired_electrons": {"+2": 1, "+1": 2, "0": 3, "-1": 4}, "capture_of_a_carrier": {"charge_before": 0, "captures": "hole", "zero_phonon_line_eV": 1.78, "relaxation_energy_eV": 0.58, "mean_phonon_energy_meV": 38, "huang_rhys_factor": 15.0, "classical_barrier_to_nonradiative_capture_eV": 0.63, "emission_peak_if_radiative_eV": 1.2, "emission_width_at_300_K_eV": 0.44}}, "ground_state": {"method": "r²SCAN", "program": "our DFT code", "energy_above_hull_meV_per_atom": 36, "magnetic_order": "none"}, "notes_on_the_results": {"notes": ["Aligned by the mean electrostatic potential, HSE06's valence-band top lies 0.42 eV below r²SCAN's, and its conduction-band bottom 0.13 eV above r²SCAN's, whose gap is 2.98 eV with the supercell's settings. Unless it is said below, a deep level stays put while those edges move, so its depth changes by that edge's shift.", "At a charge of +2, with one unpaired electron and 81% of the atoms' spin on one V, it has 4 S at 2.27 Å, where Cd had 4 S at 2.54 Å. At a charge of +1, with two unpaired electrons and 91% of the atoms' spin on one V, it has 4 S at 2.37 Å, where Cd had 4 S at 2.54 Å. At a charge of 0, with three unpaired electrons and 94% of the atoms' spin on one V, it has 4 S at 2.44 to 2.49 Å, where Cd had 4 S at 2.54 Å. At a charge of −1, with four unpaired electrons and 92% of the atoms' spin on one V, it has 4 S at 2.49 Å, where Cd had 4 S at 2.54 Å.", "These energies put the crystal 36 meV per atom above its competing phases of other formulas, so it is taken as level with them, which narrows the chemical potentials' range or fixes them.", "At a charge of 0 the defect can capture a hole from the valence-band top, which frees 1.78 eV. The atoms then move, by 3.1 amu^½ Å in mass-weighted distance, and give 0.58 eV to phonons, so the emission peaks at 1.20 eV. Of that relaxation, 0.15 eV is the correction for the cell's size, mostly for the ions' polarisation beyond it. The motion and its forces are only those within the cell. By the forces that set off that motion, the phonons' mean energy is 38 meV, and so the Huang–Rhys factor is 15. That makes the band 0.35 eV wide at half its height in the cold, and 0.44 eV at 300 K. The two states' parabolas cross 0.63 eV up, which is the classical barrier to capture without light. Any error in HSE06's gap passes into these energies. Stiff modes rule the phonons' mean energy, so the Huang–Rhys factor is a lower bound. This isn't the light of a transition within V's own d or f shells, which wasn't calculated. In our tests in GaN, this method's emission peaks were 0.15 to 0.9 eV too low.", "Where V has a partly filled d or f shell, its levels are less sure, since r²SCAN misplaces such a shell. That near the valence-band top, and at so high a charge, (+2/+1) may not lie in the gap at all, given the error of the correction for the cell's size.", "With the Fermi level at the valence-band top, the formation energy is 12.88 eV at a charge of −3. By these runs that charge is never stable, and in a larger cell the defect may not keep it.", "With the Fermi level less than 0.61 eV above the valence-band top its energy is below zero, so it would form until it had pushed the Fermi level back.", "At a charge of +3 and −2, where it isn't stable, the last carriers may be the band's own, which only so small a cell holds near the defect. The size correction reaches 1.8 eV, so the energy at a charge of +3 is less sure. The level (+2/+1) lies inside r²SCAN's own valence band, and would leave the gap if it moved with that edge to HSE06's. The level (0/−1) lies inside r²SCAN's own conduction band, and would leave the gap if it moved with that edge to HSE06's. The level (0/−1) lies so near the conduction-band bottom that the charge −1 may not be stable. Only the nearest neighbours are listed, so longer bonds may be left out. HSE06 often makes so wide a gap too narrow, by a few tenths of an eV or, in the widest, by over 2 eV, so levels may lie further from one edge or both than is given, and one just inside the true gap may be missed. The edges' error also passes into the formation energies of charged states, and of those with a shallow or localised carrier."]}, "run_times": {"this_property": ["Our DFT code, r²SCAN single point (8 atoms, 75 k-points): 7 s on 4 vCPUs (Intel Xeon).", "Our DFT code, HSE06 single point (8 atoms, 75 k-points): 28 s on 16 vCPUs (Intel Xeon).", "Our DFT code, r²SCAN single point with band energies (8 atoms, 147 k-points, bands at 4 k-points): 8 s on 4 vCPUs (Intel Xeon).", "Our DFT code, r²SCAN DFPT Γ-point phonons, permittivity and Born charges with their ground state (8 atoms, 5×5×5 k-mesh, further k-points of its own for the field's response): 19 s on 16 vCPUs (AMD EPYC).", "pydefect, finite-size charge corrections, 45 runs: 2 to 4 s each on 4 vCPUs, summing to 1.9 min.", "Its runs, timed or not, include those on the perfect crystal, and any on an element, but not those behind its hull of competing phases."]}}